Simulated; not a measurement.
{"formula": "Y2NiRh3Ge4", "space_group": "P-4m2", "property": "Bader charges", "method": {"name": "r²SCAN, with Bader's analysis of the density", "program": "our DFT code", "known_error": "In our tests on over 100 crystals, our DFT code's and VASP's mean charges of an element differed by 0.01 e in the median, and by about 0.3 e at most, in perchlorates, where our DFT code's match a calculation with all the electrons."}, "notes": ["Sites are numbered by element in the order of the structure's list, and are given only where an element's atoms differ by 0.05 e or more.", "A Bader charge is not an oxidation state: in a salt it's usually smaller, and in an alloy it also counts how the atoms share the space.", "Our own script averages the atoms' charges, and gives any maximum of the density on a bond between two like atoms of a non-metal or metalloid to those atoms.", "Electrons between the atoms, as in an electride, count as an atom's unless the density has a maximum there."], "caution": "The crystal's structure or ground state is in some doubt; see the notes after the results.", "values": {"mean_charges_e": {"Y": 1.79, "Ni": -0.23, "Rh": -1.04, "Ge": -0.06}, "charges_of_unlike_sites_e": {"Rh1": -0.81, "Rh2": -1.15, "Ge1": 0.09, "Ge2": 0.09, "Ge3": -0.21}, "mean_basin_volumes_Å3": {"Y": 15.4, "Ni": 14.6, "Rh": 20.3, "Ge": 16.5}}, "structure": {"cell": {"a": 4.137, "c": 10.07}, "sites": [["Y", "2g", 0, 0.5, 0.2517], ["Ni", "1a", 0, 0, 0], ["Rh", "1b", 0.5, 0.5, 0], ["Rh", "2g", 0, 0.5, 0.6314], ["Ge", "1c", 0.5, 0.5, 0.5], ["Ge", "1d", 0, 0, 0.5], ["Ge", "2g", 0, 0.5, 0.871]], "relaxed_in": "r²SCAN", "starting_structure": "a calculated one from the Alexandria database"}, "ground_state": {"method": "r²SCAN", "program": "our DFT code", "energy_above_hull_meV_per_atom": 80, "magnetic_order": "ferromagnetic", "kind_of_order_is_decided_in_this_method": false}, "notes_on_the_results": {"notes": ["The remaining notes are on the crystal's structure and ground state.", "The magnetic order is undecided, since the lowest states are too close to rank with confidence. DFT often gives a metal weak moments that the real one lacks, so this one's may not be real."]}, "run_times": {"this_property": ["Our DFT code, r²SCAN single point with Bader charges (10 atoms, 576 k-points, spin-polarised): 71 s on 16 vCPUs (Intel Xeon)."]}}